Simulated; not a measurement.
{"formula": "BiSbTeSe2", "space_group": "R3m", "property": "relaxed structure and ground state", "method": {"name": "RPBE", "program": "dft", "in_general": "The crystal is relaxed with density functional theory in a plane-wave PAW code, using RPBE, a GGA functional, with spin. DFT starts from a learned potential's guess (PET-MAD or PET-OMat) where that lies near the starting structure, and from the starting structure too where the guess goes far. A few collinear magnetic orders are tried wherever a moment survives, and the relaxation keeps the starting symmetry unless such an order lowers it. All this is at 0 K, for perfectly ordered crystals, without zero-point energy, spin–orbit coupling, a Hubbard U or long-range dispersion forces.", "caveats": ["Spin–orbit coupling, which is left out, may narrow or close this gap. In our tests on 266 insulators with bismuth, pooled over methods from PBE and r²SCAN to hybrids and G₀W₀, it took 0.45 eV off the gap in the median, and up to 1.7.", "The real crystal has Bi and Sb mixed on one site, and Te and Se on another. This is an ordered model of it, with one element in each plane."]}, "caution": "Some of these results are doubtful; see the notes after them.", "structure": {"cell": {"a": 4.257, "c": 36.793}, "sites": [["Bi", "3a", 0, 0, 0], ["Sb", "3a", 0, 0, 0.23], ["Te", "3a", 0, 0, 0.8491], ["Se", "3a", 0, 0, 0.3753], ["Se", "3a", 0, 0, 0.6135]], "relaxed_in": "RPBE", "starting_structure": "a calculated one, made by putting other elements into a structure from the Materials Project or the Crystallography Open Database and relaxing it with the learned potential PET-OMat", "before_relaxation": {"space_group": "R3m", "cell": {"a": 4.245, "c": 30.611}, "sites": [["Bi", "3a", 0, 0, 0], ["Sb", "3a", 0, 0, 0.2125], ["Te", "3a", 0, 0, 0.8232], ["Se", "3a", 0, 0, 0.3838], ["Se", "3a", 0, 0, 0.6046]]}}, "values": {"volume_Å3_per_atom": 38.49, "density_g_per_cm3": 5.32, "formation_energy_eV_per_atom": -0.268, "band_gap_eV": 0.75, "least_direct_gap_eV": 1.12, "magnetic_order": "none"}, "notes_on_the_results": {"notes": ["Relaxed BiSbTeSe₂: space group R3m, 5 atoms in the primitive cell, 38.49 Å³ per atom, 5.32 g/cm³", "Neighbours: Bi has 6 Se (3 at 2.90 and 3 at 3.14 Å) [BiSe₆ octahedron, angles 85 to 94°]. Sb has 3 Te at 3.02 Å and 3 Se at 3.07 Å [SbTe₃Se₃ octahedron]. Te has 3 Sb at 3.02 Å. Se1 has 3 Bi at 2.90 Å. Se2 has 3 Sb at 3.07 Å and 3 Bi at 3.14 Å.", "The strongest bonds, judged by their lengths, form layers, and the shortest contact between those is Te–Se at 5.72 Å.", "DFT ends in this structure from a learned potential's guess, which lay near the starting structure.", "Formation energy: −0.268 eV per atom, from rhombohedral Bi (space group R-3m), rhombohedral Sb (space group R-3m), trigonal Te (space group P3_121) and trigonal Se (space group P3_121).", "Magnetism: no moments survive from a start with parallel spins.", "Band gap (RPBE): 0.75 eV, indirect, from a point near k = (0.1, 0.1, 1.34) to Γ. The least direct gap is 1.12 eV, at Γ. Spin–orbit coupling, which is left out, may narrow or close this gap. In our tests on 266 insulators with bismuth, pooled over methods from PBE and r²SCAN to hybrids and G₀W₀, it took 0.45 eV off the gap in the median, and up to 1.7. Here k is in the reciprocal axes of the conventional cell."], "on_the_method": {"caveats": ["Its layers, chains or molecules are all but unbound in this functional, so its volume probably depends on where the relaxation stopped."]}}, "run_times": {"this_calculation": ["RPBE single point (5 atoms, 100 k-points, spin-polarised): 10 s on 4 vCPUs (AMD EPYC).", "RPBE relaxation, 3 runs (5 atoms): from 15 s (196 k-points, 6 steps) to 26 s (121 k-points, 11 steps) on 4 vCPUs (AMD EPYC), summing to 59 s.", "RPBE single point with band energies, 3 runs (5 atoms, 128 k-points): from 7 s (bands at 15 k-points) to 12 s (bands at 89 k-points) on 4 vCPUs (AMD EPYC), summing to 28 s.", "Together these used 6.5 vCPU-minutes."]}}